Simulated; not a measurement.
{"formula": "La3Mg2Sb3O14", "space_group": "R-3m", "property": "electronic permittivity and Born charges", "method": {"name": "HSE06 perturbation theory, with the ions held, on the structure from r²SCAN", "program": "dft", "known_error": "In our tests of HSE06 on 19 crystals without moments, the electronic permittivity was typically 2% from the measured one, and at worst 35% too low."}, "notes": ["The indices and the reflectance, at normal incidence, hold well below the gap and above the vibrations, and the polarisability is by Clausius and Mossotti's relation. A single permittivity is a mean over directions, and the single index and the reflectance follow from the mean electronic permittivity. The principal indices are listed lowest first, and the birefringence is their spread.", "Tensors have x along a and y in the plane of a and b, and a Born tensor is that of the atom at its site's listed position, with a row for each direction of the field. An element's sites are numbered in the structure's order.", "The values leave out spin–orbit coupling.", "The remaining notes are on the crystal's structure and ground state.", "The gap in r²SCAN is typically 20 to 30% too narrow, by our tests."], "caution": "Some of these results are doubtful; see the notes after them.", "values": {"electronic_permittivity": 3.73, "refractive_index": 1.93, "principal_refractive_indices": [1.93, 1.93, 1.931], "birefringence": 0.001, "reflectance_below_the_gap": 0.101, "electronic_polarisability_Å3_per_formula_unit": 32.7, "electronic_permittivity_tensor": [[3.72, 0, 0], [0, 3.72, 0], [0, 0, 3.73]], "born_charges_e": [{"site": "La", "mean": 4.01, "tensor": [[3.65, 0, 0], [0, 4.38, 0.02], [0, 0.39, 4.01]]}, {"site": "Mg1", "mean": 2.34, "tensor": [[2.34, 0, 0], [0, 2.34, 0], [0, 0, 2.33]]}, {"site": "Mg2", "mean": 2.31, "tensor": [[2.37, 0, 0], [0, 2.37, 0], [0, 0, 2.19]]}, {"site": "Sb", "mean": 4.84, "tensor": [[4.88, 0, 0], [0, 5.16, 1.0], [0, 0.28, 4.5]]}, {"site": "O1", "mean": -2.48, "tensor": [[-2.71, 0, 0], [0, -2.71, 0], [0, 0, -2.0]]}, {"site": "O2", "mean": -2.22, "tensor": [[-2.01, -0.65, -0.12], [-0.65, -2.76, 0.07], [-0.16, 0.09, -1.91]]}, {"site": "O3", "mean": -2.15, "tensor": [[-1.99, -0.05, -0.14], [-0.05, -2.04, 0.08], [-0.14, 0.08, -2.43]]}]}, "structure": {"cell": {"a": 7.497, "c": 17.744}, "sites": [["La", "9d", 0.5, 0, 0.5], ["Mg", "3a", 0, 0, 0], ["Mg", "3b", 0, 0, 0.5], ["Sb", "9e", 0.5, 0, 0], ["O", "6c", 0, 0, 0.111], ["O", "18h", 0.1327, 0.8673, 0.687], ["O", "18h", 0.1422, 0.8578, 0.4413]], "relaxed_in": "r²SCAN", "starting_structure": "a calculated one from the Open Quantum Materials Database"}, "ground_state": {"method": "r²SCAN", "program": "dft", "energy_above_hull_meV_per_atom": 7, "magnetic_order": "none"}, "notes_on_the_results": {"notes": ["The structure's stability wasn't tested in HSE06. In r²SCAN a vibration at Γ is imaginary, at 148i cm⁻¹.", "The remaining notes are on the crystal's structure and ground state.", "The crystal lies 7 meV per atom above another structure of this formula, one from our own calculations in space group Cm."]}, "run_times": {"this_property": ["HSE06 single point (22 atoms, 2×2×2 k-mesh): 11 s on 16 vCPUs (AMD EPYC).", "HSE06 DFPT permittivity and Born charges with their ground state (22 atoms, 2×2×2 k-mesh, further k-points of its own for the field's response): 2.3 min on 16 vCPUs (Intel Xeon).", "Together these used 39 vCPU-minutes."]}}